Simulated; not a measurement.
{"formula": "Ca2HfO4", "space_group": "Pbam", "property": "electronic permittivity and Born charges", "method": {"name": "HSE06 perturbation theory, with the ions held, on the structure from r²SCAN", "program": "dft", "known_error": "In our tests of HSE06 on 19 crystals without moments, the electronic permittivity was typically 2% from the measured one, and at worst 35% too low."}, "notes": ["The indices and the reflectance, at normal incidence, hold well below the gap and above the vibrations, and the polarisability is by Clausius and Mossotti's relation. A single permittivity is a mean over directions, and the single index and the reflectance follow from the mean electronic permittivity. The principal indices are listed lowest first, and the birefringence is their spread.", "Tensors have x along a and y in the plane of a and b, and a Born tensor is that of the atom at its site's listed position, with a row for each direction of the field. An element's sites are numbered in the structure's order.", "The structure's stability wasn't tested in HSE06.", "The values leave out spin–orbit coupling.", "The remaining notes are on the crystal's structure and ground state.", "The gap in r²SCAN is typically 20 to 30% too narrow, by our tests."], "caution": "The crystal's structure or ground state is in some doubt; see the notes after the results.", "values": {"electronic_permittivity": 3.52, "refractive_index": 1.88, "principal_refractive_indices": [1.848, 1.862, 1.921], "birefringence": 0.073, "reflectance_below_the_gap": 0.093, "electronic_polarisability_Å3_per_formula_unit": 10.0, "electronic_permittivity_tensor": [[3.41, 0, 0], [0, 3.47, 0], [0, 0, 3.69]], "born_charges_e": [{"site": "Ca", "mean": 2.38, "tensor": [[2.65, 0.15, 0], [0.34, 2.29, 0], [0, 0, 2.18]]}, {"site": "Hf", "mean": 4.76, "tensor": [[3.7, -0.36, 0], [-0.44, 4.75, 0], [0, 0, 5.83]]}, {"site": "O1", "mean": -2.42, "tensor": [[-2.39, -0.34, 0], [-0.29, -1.88, 0], [0, 0, -2.97]]}, {"site": "O2", "mean": -2.34, "tensor": [[-2.11, 0.33, 0], [0.42, -2.78, 0], [0, 0, -2.13]]}]}, "structure": {"cell": {"a": 5.709, "b": 9.847, "c": 3.263}, "sites": [["Ca", "4g", 0.0669, 0.3195, 0], ["Hf", "2b", 0, 0, 0.5], ["O", "4g", 0.2278, 0.0445, 0], ["O", "4h", 0.138, 0.8066, 0.5]], "relaxed_in": "r²SCAN", "starting_structure": "a calculated one from the Materials Project"}, "ground_state": {"method": "r²SCAN", "program": "dft", "energy_above_hull_meV_per_atom": 3, "magnetic_order": "none"}, "notes_on_the_results": {"notes": ["The remaining notes are on the crystal's structure and ground state.", "Learned potentials relaxed some other structures of this formula and put them higher, and DFT didn't calculate them, so one may still be lower."]}, "run_times": {"this_property": ["HSE06 single point (14 atoms, 16 k-points): 15 s on 16 vCPUs (AMD EPYC).", "HSE06 DFPT permittivity and Born charges with their ground state (14 atoms, 16 k-points): 2.8 min on 16 vCPUs (AMD EPYC).", "Together these used 49 vCPU-minutes."]}}